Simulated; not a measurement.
{"formula": "LaGa", "space_group": "Cmcm", "property": "surface energy and work function", "of": {"face": "(0 0 1)", "termination": "LaGa, with LaGa at 2.12 Å beneath it as cut"}, "method": {"name": "r²SCAN on a slab", "program": "dft", "known_error": "In our r²SCAN tests on four faces of Fe and Ni, work functions were 0.25 to 1.0 eV too low, and Fe's mean surface energy matched measurement; other magnets' are untested."}, "notes": ["The slab was started in the crystal's magnetic order, and no other was tried at the face.", "The surface stress is rough: in our test on one face of a metal, it went from 0.8 to 1.9 N/m with the mesh and the thickness.", "The slab is bare and stoichiometric. A learned potential (PET-OMat) chose its cut and starting positions, from which r²SCAN relaxed it. A reconstruction may have been missed, and no other thickness was tried."], "caution": "The crystal's structure or ground state is in some doubt; see the notes after the results.", "structure": {"cell": {"a": 4.599, "b": 11.481, "c": 4.249}, "sites": [["La", "4c", 0, 0.1389, 0.25], ["Ga", "4c", 0, 0.4328, 0.25]], "relaxed_in": "r²SCAN", "starting_structure": "a calculated one from the Materials Project", "slab": {"atoms": 12, "thickness_A": 12.7, "surface_cell": {"a": 4.6, "b": 6.18, "gamma": 68.2}}}, "values": {"surface_energy_J_per_m2": 1.01, "work_function_eV": 2.81, "tensile_surface_stress_averaged_over_directions_N_per_m": 1.0, "outer_atoms_move_out_from_slab_middle_A": {"La": -0.05, "Ga": -0.32}}, "ground_state": {"method": "r²SCAN", "program": "dft", "energy_above_hull_meV_per_atom": 0, "magnetic_order": "ferromagnetic", "kind_of_order_is_decided_in_this_method": false}, "notes_on_the_results": {"notes": ["The cut breaks 15.2 La–Ga (3.24 Å), 11.4 La–La (3.83 to 4.04 Å) and 3.8 Ga–Ga (2.63 Å) bonds per nm², for the two new faces together.", "The remaining notes are on the crystal's structure and ground state.", "Learned potentials relaxed some other structures of this formula and put them higher, and DFT didn't calculate them, so one may still be lower.", "DFT often gives a metal weak moments that the real one lacks, so this one's may not be real."]}, "run_times": {"this_property": ["The learned potential PET-OMat, first guess at the structure, which DFT may not use (4 atoms): 10 s on 4 vCPUs (AMD EPYC).", "The learned potential PET-OMat, screening and relaxations of candidate slabs, 3 runs (at most 96 atoms): from 25 s (1 face) to 91 s (12 faces) on 16 vCPUs (AMD EPYC), summing to 2.5 min.", "r²SCAN relaxation in a fixed cell, 3 runs (12 atoms, spin-polarised, cell with vacuum): from 43 s (72 k-points, 4 steps) to 55 s (54 k-points, 5 steps) on 16 vCPUs (AMD EPYC), summing to 2.5 min.", "r²SCAN single point, 6 runs (spin-polarised): from 21 s (4 atoms, 1,872 k-points) to 73 s (12 atoms, 144 k-points, cell with vacuum) on 16 vCPUs (AMD EPYC), summing to 4.8 min.", "Together these used 2.6 vCPU-hours.", "These runs were for 3 cuts of its faces together."]}}